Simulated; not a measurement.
{"formula": "La2NTeF", "space_group": "I-4m2", "property": "second-order optical susceptibility", "method": {"name": "r²SCAN perturbation theory to third order, for the electrons at low frequency with the ions held", "program": "The DFT code, with our own scripts for the figures over directions", "known_error": "In our tests on 17 crystals with gaps over 1.5 eV in r²SCAN, a main entry was typically 15% from the one measured with infrared light and at worst 3 times it, in NaNO₂, and small entries were far rougher."}, "notes": ["The response has local fields but no excitons, and keeps r²SCAN's own gap, which is about 2.2 eV on its k-mesh, though a mesh can miss the band edges.", "d is half of χ⁽²⁾, in Voigt's notation with x, y and z along a, b and c. Symmetry, and Kleinman's at low frequency, gives the entries that aren't listed, and all change sign in the inverted crystal.", "A powder's d is Kurtz and Perry's root mean square over orientations, which ignores phase matching. The largest d is a size, without its sign.", "The values leave out spin–orbit coupling.", "The remaining notes are on the crystal's structure and ground state.", "The gap in r²SCAN is typically 20 to 30% too narrow, by our tests.", "With spin–orbit coupling a gap in r²SCAN is usually too narrow, so it needn't be nearer the real one than the gap without."], "values": {"powder_d_pm_per_V": 23.0, "largest_d_with_pump_and_harmonic_polarised_alike_pm_per_V": 31.4, "light_polarised_for_that_d": "at θ = 55° from z and φ = 0° from x", "d_pm_per_V": {"d31": 27.2}, "refractive_indices_for_light_polarised": {"across c": 2.685, "along c": 2.549}, "miller_ratio_pm_per_V": 0.108}, "structure": {"cell": {"a": 4.139, "c": 13.339}, "sites": [["La", "4e", 0, 0, 0.3449], ["N", "2c", 0, 0.5, 0.25], ["Te", "2a", 0, 0, 0], ["F", "2d", 0, 0.5, 0.75]], "relaxed_in": "r²SCAN", "starting_structure": "a calculated one from the Alexandria database"}, "ground_state": {"method": "r²SCAN", "program": "dft", "energy_above_hull_meV_per_atom": 79, "magnetic_order": "none"}, "notes_on_the_results": {"notes": ["Miller's ratio is the powder's d over the cube of the mean linear susceptibility. The run bounds its own numerical error at 0.01 pm/V in an entry of d.", "The remaining notes are on the crystal's structure and ground state.", "The crystal lies 79 meV per atom above another structure of this formula, one from our own calculations in space group Cmme."]}, "run_times": {"this_property": ["r²SCAN DFPT Raman tensors and χ⁽²⁾ with their ground state (5 atoms, 72 k-points, further k-points of its own for the field's response): 1.7 min on 16 vCPUs (Intel Xeon)."]}}